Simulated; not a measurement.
{"formula": "Pt4B3", "space_group": "C2/c", "property": "optical response and colour of a metal", "method": {"name": "r²SCAN", "program": "dft", "known_error": "In our tests on 21 metals, its reflectance near 633 nm missed the measured one by 4 percentage points in the median, but by 19 to 28 in copper, TiN and AuAl₂, and in an earlier test by 38 in VN."}, "notes": ["The spectrum is that of independent particles, without local fields or spin–orbit coupling. The free electrons' damping isn't calculated, but taken as 0.1 eV. The transitions between bands are smeared by 0.1 eV, and their lifetimes, which would smooth peaks and dips, are left out.", "A reflectance is a flat surface's at normal incidence, and the colour is that of its mirror reflection in daylight. They and ε are means over polarisations. The film is free-standing and has that mean ε, and the sunlight is AM1.5G. The sphere is far smaller than the wavelength, and a value for a range is a mean over photon energy.", "The lowest plasmon is taken as the first energy at which ε₁ rises through zero with an ε₂ under 2, or under 5 if that zero is sharp. The strongest peak of energy loss can lie far higher. Over 8 eV ε₁ often grazes zero, so the plasmon can be many eV wide, and another zero could have counted. Its energy hasn't been tested against measurement."], "structure": {"cell": {"a": 9.61, "b": 5.443, "c": 6.741, "beta": 90.7}, "sites": [["Pt", "8f", 0.0223, 0.2488, 0.0342], ["Pt", "8f", 0.221, 0.3937, 0.711], ["B", "4e", 0, 0.5571, 0.25], ["B", "8f", 0.1622, 0.048, 0.5517]], "relaxed_in": "r²SCAN", "starting_structure": "a calculated one from the Open Quantum Materials Database"}, "values": {"unscreened_plasma_energy_of_free_electrons_eV": 4.66, "least_unscreened_plasma_energy_over_polarisations_eV": 3.28, "polarisation_of_plasmon_and_onset": "in the direction in which the crystal conducts best", "lowest_plasmon_eV": 20.44, "interband_onset_eV": null, "reflectance_percent": {"450 nm": 51, "550 nm": 54, "633 nm": 58, "650 nm": 58}, "permittivity_at_633_nm": {"ε1": -2.3, "ε2": 22}, "interband_ε2": {"0.5 eV": 78, "0.75 eV": 43, "1 eV": 31, "1.25 eV": 27, "1.5 eV": 28, "2 eV": 21, "3 eV": 14, "5 eV": 10}, "plasmonic_quality_−ε1/ε2_at_633_nm": 0.1, "colour_CIELAB": {"L*": 79, "a*": 1, "b*": 4, "C*": 4}, "sunlight_absorbed_by_an_opaque_piece_percent": 40, "daylight_through_a_10_nm_film_percent": 23, "width_of_hyperbolic_range_eV": 0.0, "absorption_of_a_small_sphere_in_water_um2_per_um3": {"400 to 700 nm": 15, "700 to 1350 nm": 4.5}, "mean_interband_ε2_from_800_to_2500_nm": 37}, "ground_state": {"method": "r²SCAN", "program": "dft", "energy_above_hull_meV_per_atom": 63, "magnetic_order": "none"}, "notes_on_the_results": {"notes": ["The DFT code found the electrons' ground state again for the spectrum, with its own PAW datasets, at the structure that an earlier build had relaxed. The spectrum's ε₁ includes, at each photon energy, the part from the empty bands above those that are summed, and from the atoms' cores where their datasets allow that.", "The free electrons' plasma energy is 4.66 eV (5.3 at 38° from a, 5.1 at 39° from c and 3.3 along b). The plasmon is given for light polarised in the direction in which the crystal conducts best. That polarisation's ε₁ first rises through zero at 3.11 eV, but with an ε₂ of 12 that is too damped to count as a plasmon. The lowest zero that is sharp, or has little loss, is the plasmon at 20.44 eV.", "For light polarised in the direction in which the crystal conducts best, the ε₂ of the transitions between bands is already over 1 at 0.3 eV, the lowest energy that is looked at, so no onset is given. A clear window, in which it stays under 1 just above the plasmon, is looked for only where the plasmon lies under 5 eV.", "At 633 nm, by axis, ε is −9.0 + 20i at 13° from a, 0.68 + 17i at 14° from c and 1.5 + 29i along b. Depending on the polarisation, the reflectance runs from 51 to 63%, a contrast of 13 points by the unrounded values.", "The absorption of a small sphere of it in water has no strong, clear peak between 0.5 and 5 eV, but rises to 48 μm² per μm³ by 5 eV. The sphere's plasmon needs ε₁ near −3.5 and a small ε₂.", "From 0.53 eV to 5.54 eV, ε₁ is negative for one polarisation and positive for another. But to count as hyperbolic it has to be larger in size than ε₂ in both, and no such range is 0.05 eV wide. Within that stretch it comes nearest at 1.32 eV, where ε is −19 + 32i along a and 16 + 28i along b.", "ε₁ only grazes zero at the plasmon of 20.44 eV, so a small change in ε₁ would remove that crossing. At energies just above the plasmon it stays under 0.04, and it turns negative again at 20.76 eV. Its widest positive stretch after that is from 23.22 eV to the spectrum's end, at 24.00 eV."]}, "run_times": {"this_property": ["r²SCAN single point with independent-particle optics (14 atoms, 384 k-points, 99 empty bands, k·p interpolation between 192 of the k-points): 2.3 min on 16 vCPUs (Intel Xeon)."]}}